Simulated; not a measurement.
{"step": "CH2* + O* → CH* + OH*", "face": "Rh(211)", "about": "Part of a network of reactions for the thermal atomic layer deposition of Rh on itself. The slab was cut from the crystal at rev-vdW-DF2's lattice (a = 3.811 Å), and is 8.4 Å thick, with its lowest 50% of atoms held. It has (111) terraces three atoms wide, between (100) steps. In rev-vdW-DF2's tests of this slab with Cl, CO and an adatom, a finer k-mesh than the energies' moved an energy of adsorption by up to 0.02 eV (1.3%), a wider cell (where the site was the same) by 0.006 eV (0.4%), and more held layers by 0.03 eV (1.7%), where the percentages are of those energies' mean size. The clean slab has no moment in rev-vdW-DF2, but r²SCAN+rVV10 has a magnetic state that is 2 meV an atom lower, which isn't used.", "method": "Plane-wave PAW DFT in our DFT code. rev-vdW-DF2 made the structures and vibrations, from starts that learned potentials proposed, and r²SCAN+rVV10, optB88-vdW and RPBE are single points on those structures. optB88-vdW is close kin to rev-vdW-DF2, so their agreement shows little, and RPBE has no dispersion, so it binds large fragments too weakly. A star marks what is adsorbed. Each fragment is alone in its cell on a clean face, where a film that grows is crowded and rough. Energies are electronic, with no zero-point energy unless they say so. The slab is Rh72, with its lowest 36 atoms held, in a cell of 1.07 nm² by 25 Å, with a dipole correction. Its k-mesh is 2×2 shifted for structures and 3×3 for energies, which are extrapolated from a Gaussian smearing of 0.2 eV. Each energy had a search for lower electronic states. rev-vdW-DF2's also tested for a magnet, and the other methods have spin only where it found one. Wavenumbers are with the slab held still, so by the reduced mass the stretch of a bond to one of its atoms is too low, by up to about half where that atom is much the lighter. Reactants and products are each at their lowest found, and apart, from runs that aren't among those timed here. Atoms count as bonded within 1.22 times the sum of their covalent radii plus 0.1 Å, and hollows of different stacking aren't told apart.", "search": "The learned potential PET-MAD began 18 scans and 40 guesses with the bonds half made, and refined the lowest, which it also tried at 24 other places. Another learned potential climbed from 32 copies of the lowest tops. DFT tried 1 of the lowest paths, and a lower one may exist. Moves between sites and conformers are taken to be faster than the step. One calculator jumped between all these structures, which is the likely cause of any warning on its trajectory's energy.", "known_errors": ["Against 15 barriers of small molecules on Ru, Rh, Ir and NiAl, derived from measurements (three are those of functionals that match molecular beams, one of them RPBE), the mean absolute error was 0.41 eV (46% of the mean size) in rev-vdW-DF2, 0.50 (55%) in r²SCAN+rVV10, 0.35 (39%) in optB88-vdW and 0.16 (18%) in RPBE. On average rev-vdW-DF2 put the 7 from the gas 0.56 eV (77%) too low, the 5 splittings on the surface 0.29 eV (31%) too low and the 3 recombinations 0.28 eV (22%) too high. In rev-vdW-DF2, 29 differences between them of over 0.2 eV (0.87 on average) were 58% off, and 86% had the right sign. So rev-vdW-DF2 missed our pass mark (0.2 eV and 25%, with differences under 50% off and 85% right in sign). RPBE met it. Trends between faces are barely tested. No measured case had a halogen, a precursor or a large ligand, or was on Mo or a silicide.", "A random 162 steps were searched again on PET-MAD alone, about three times as hard and from another seed. In rev-vdW-DF2 its top was over 0.1 eV lower (about 14% of a typical barrier) in 24, and that much higher in 11. Only 10 of the lower ones were converged saddles that lead to the products, and those were at most 0.5 eV lower.", "As a test of the program alone, VASP made r²SCAN+rVV10 single points on the same structures for 1099 steps of smaller fragments without spin. Its barriers differed from our DFT code's by a mean 0.004 eV (0.6% of their mean size), and by at most 0.03."], "outcome": "The top is a saddle that was converged on DFT's forces, with a negative curvature along its mode. DFT relaxations from its two sides gave the structures before and after it. Those could stop at 0.05 eV/Å, so either may be a shelf and no true minimum.", "top_above_the_reactants_eV": {"rev-vdW-DF2": 0.91, "r²SCAN+rVV10": 0.83, "optB88-vdW": 1.06, "RPBE": 1.25, "range": "0.42 eV, 41% of their mean size (0.23 eV without RPBE)"}, "reaction_energy_eV": {"rev-vdW-DF2": -0.66, "r²SCAN+rVV10": -0.84, "optB88-vdW": -0.53, "RPBE": -0.43, "range": "0.41 eV, 67% of their mean size (0.31 eV without RPBE)", "signs": "agree"}, "rates": {"about": "By transition-state theory, at kT/h over the highest in free energy of the top and the two sides, with no tunnelling, diffusion or count of equivalent paths. Where two fragments meet, a constant is per site, and is to be multiplied by both coverages. The adsorbate's atoms vibrate harmonically on a rigid slab, with imaginary modes and those under 50 cm⁻¹ raised to that, which understates the entropy of what is loosely bound.", "°C": [200, 300, 400], "forward": {"rev-vdW-DF2_zero_point_change_to_the_top_eV": -0.15, "rev-vdW-DF2_prefactor_over_the_top_at_300_°C_per_s": "1.3e+12", "log10_rate_constant_per_s": {"rev-vdW-DF2": [4.0, 5.4, 6.5], "r²SCAN+rVV10": [4.9, 6.2, 7.1], "optB88-vdW": [2.4, 4.1, 5.3], "RPBE": [0.4, 2.4, 3.9], "range": [4.5, 3.8, 3.2], "range_without_RPBE": [2.5, 2.1, 1.8]}}, "backward": {"rev-vdW-DF2_zero_point_change_to_the_top_eV": -0.16, "rev-vdW-DF2_prefactor_over_the_top_at_300_°C_per_s": "2.1e+12", "log10_rate_constant_per_s": {"rev-vdW-DF2": [-2.7, -0.1, 1.8], "r²SCAN+rVV10": [-3.7, -0.9, 1.1], "optB88-vdW": [-2.9, -0.3, 1.6], "RPBE": [-3.9, -1.0, 1.0], "range": [1.2, 0.9, 0.8], "range_without_RPBE": [1.0, 0.8, 0.7]}}}, "in_rev-vdW-DF2": {"apart": {"CH2*": "C to 2 Rh", "O*": "O to 2 Rh", "CH*": "C to 4 Rh", "OH*": "O to 2 Rh"}, "along_the_path": {"before": {"eV_against_the_top_on_the_structures_mesh": -0.42, "parting_C1–H3_Å": 1.1, "forming_H3–O4_Å": 2.12, "bonded": "C to 3 Rh; H to 1 Rh; O to 2 Rh"}, "top": {"eV_against_the_top_on_the_structures_mesh": 0.0, "parting_C1–H3_Å": 1.29, "forming_H3–O4_Å": 1.28, "bonded": "C to 3 Rh; H to 1 Rh; O to 2 Rh"}, "after": {"eV_against_the_top_on_the_structures_mesh": -1.17, "parting_C1–H3_Å": 2.94, "forming_H3–O4_Å": 0.98, "bonded": "C to 3 Rh; O to 2 Rh"}}, "at_the_top": {"bonds_to_the_slab_Å": {"C1–Rh(s)": [2.01, 2.03, 2.03], "H2–Rh(s)": [1.96], "O4–Rh(s)": [1.96, 1.97]}, "own_bonds_Å": {"C1–H2": 1.16, "C1–H3": 1.29}, "bader_charge_e": -0.86, "bader_charges_e": {"C1": -0.54, "H2": 0.09, "H3": 0.4, "O4": -0.81}, "work_function_eV": {"clean": 5.15, "with_it": 5.24}, "d_band_centre_of_the_bonded_atoms_when_clean_eV": -1.76, "largest_move_of_a_slab_atom_Å": 0.15, "wavenumbers_cm-1": "1283i 308 357 379 429 475 591 648 849 963 1247 2461", "structure_Å": "C1 0.00 0.00 0.20; H2 0.52 0.63 1.02; H3 -0.64 -0.78 1.01; O4 -1.42 -1.74 1.32; Rh(s) -1.35 0.49 -1.23; Rh(s) 0.75 -1.22 -1.23; Rh(s) 1.15 1.41 -0.66; Rh(s) -2.88 -1.28 0.09; Rh(s) -0.68 -3.08 0.09"}}, "run_times": ["a search for a fragment's poses with the learned potential PET-MAD (75 atoms): 116 s on 16 vCPUs (AMD EPYC).", "a search for a step's saddles with the learned potential PET-MAD (76 atoms): 2,135 s on 16 vCPUs (Intel Xeon).", "rev-vdW-DF2 search for a saddle and its ends in our DFT code, with the learned potential PET-MAD choosing the steps (76 atoms): 385 s on 16 vCPUs (AMD EPYC).", "rev-vdW-DF2 relaxation of a slab in our DFT code (72 atoms): 34 s on 16 vCPUs (AMD EPYC).", "rev-vdW-DF2 single point on a slab in our DFT code, with a search for lower electronic states, 3 runs (72 to 76 atoms): 25 to 560 s each on 16 vCPUs (AMD EPYC, Intel Xeon).", "r²SCAN+rVV10 single point on a slab in our DFT code, with a search for lower electronic states, 2 runs (72 to 76 atoms): 122 to 154 s each on 16 vCPUs (AMD EPYC).", "optB88-vdW single point on a slab in our DFT code, with a search for lower electronic states, 2 runs (72 to 76 atoms): 38 to 175 s each on 16 vCPUs (AMD EPYC, Intel Xeon).", "RPBE single point on a slab in our DFT code, with a search for lower electronic states, 2 runs (72 to 76 atoms): 29 to 41 s each on 16 vCPUs (AMD EPYC).", "searches for saddles and their ends with a learned potential, and not DFT (76 atoms): 6 s on one shared H100.", "rev-vdW-DF2 force constants of an adsorbate by finite differences in our DFT code (76 atoms): 339 s on 16 vCPUs (AMD EPYC)."]}